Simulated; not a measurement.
{"property": "hyperfine couplings of a paramagnetic defect, as ESR and ENDOR would see them", "host": "α-quartz SiO₂", "formula": "SiO2", "defect": "an interstitial Si", "symbol": "Si_i", "charge": 3, "spin_S": "1/2", "method": "Every coupling is calculated by DFT, and not measured, in the plane-wave PAW program VASP 6.6.1 (a patched build), with the tensors as in Szász, Hornos, Marsman and Gali (Phys. Rev. B 88, 075202). Each is under its method's name: the screened hybrid HSE06; DD-PBE0, an unscreened hybrid with a share of 1/ε∞ = 0.417 of exact exchange (with ε∞ from r²SCAN in our DFT code); the meta-GGA r²SCAN; or the GGA PBEsol. With less exact exchange a trapped carrier tends to spread further. The cell has 144 sites, on r²SCAN's lattice from our DFT code, with the Γ point alone, a cutoff of 400 eV and the PAW files O and Si_GW. The starting structure and the spin came from an earlier search over sites, shapes and spins, in r²SCAN and HSE06 in our DFT code. HSE06 relaxed it at that spin, aiming at forces under 0.05 eV/Å. Each method was then made self-consistent at that one structure and spin, from HSE06's orbitals. The contact term includes VASP's perturbative term for the core's polarisation at O, which VASP finds with a GGA's potential in every method. It leaves out the frozen core's polarisation at Si. The calculation is scalar-relativistic, with no spin–orbit coupling, and so has no g shift and no orbital term. It has no vibrations either. Nuclear spins, moments and abundances are from EasySpin's table, after Stone (IAEA INDC(NDS)-0658 and 0650).", "lab_check": "For nuclei other than transition-metal guests' own, the method passed its check against 73 measured couplings of 45 centres: HSE06's median error in a coupling's size was 7%, with 65 within 30%. DD-PBE0's was 7%, r²SCAN's 10% and PBEsol's 19%. HSE06's median error in 16 measured quadrupole couplings' sizes was 8%, and 58 of 71 centres had the point group of their source's model. Signs weren't checked, and many of the measured values were read from abstracts or from others' tables. Another 8 measured centres have no finished calculation.", "known_error": "In tests in HSE06 on a few centres, the largest coupling of the atom with the most spin changed by up to 7% in a cell twice as large (5 centres, in SiC, AlN, Si₃N₄ and HfO₂), by up to 3% with a higher cutoff and finer grids (9 centres), and by under 1% when relaxed further (10). In the first two of those tests, weaker couplings changed by up to 11% and 6%. All of those were at the Γ point. For five more centres in smaller cells of InGaZnO₄, In₂O₃ and ZnO, three of them at a mean-value point, the higher cutoff and finer grids changed none by over 4%. In narrower gaps the spin reaches further, and the errors are larger: for Se⁺ in Si, in PBEsol, 512 sites on a mesh changed the nearest Si's coupling by about 20%, and a weaker one by over a factor of two. Each PAW file was tested on a few small radicals or free ions, against all-electron X2C in PySCF in the same functional, with the coupling's operator by our own code. Each isotope below has VASP's error in a for the worst test with s-like spin, and for the worst with pure p or d spin, whose a comes from polarisation alone, where there was such a test. Those errors are percentages of the all-electron HSE06 value, and a positive one lies on the side away from zero. With p or d spin, much of r²SCAN's and PBEsol's difference from HSE06 in a is this error in the core's treatment, so b and the atoms' spins compare the functionals more fairly. The field gradients weren't tested in that way. Quadrupole couplings of B, Zn, Ga, Ge and In may be somewhat off. Searching 47 defects again, with three times the random moves, found a state that was over 0.1 eV lower at 5 of their 154 stable charges (3%), all in oxides.", "definitions": "Couplings are for H = S·A·I, with the state's whole spin S, and include the sign of the isotope's magnetic moment. The isotropic part a is the contact term. The axial part b is half of the dipolar principal value of largest size, so an axial tensor has a + 2b along its axis and a − b across it. At g = 2, 28.0 MHz splits a line by 1 mT. Vzz is the electric field gradient's principal value of largest size, and η is |Vxx − Vyy|/|Vzz|. In the methods other than HSE06, b and Vzz are from the principal values whose axes lie nearest to HSE06's. An atom's spin is the net spin, in electrons, of all the space that is nearer to it than to any other atom, so a vacancy's is shared among its neighbours. The parts by angular momentum are those within its PAW sphere, which misses much of a diffuse orbital and can take in some of a neighbour's. Places are in Å from the defect's middle. They and the axes are in the Cartesian frame of the primitive cell below. A small v is a vacancy.", "notes": ["In the search this charge was never the lowest, at any Fermi level in the gap, so it would be seen only out of equilibrium, as after light or irradiation."], "structure_in_HSE06": {"in_words": "One Si lies between the sites, with 4 O at 1.58 to 1.79 Å. One Si lies between the sites, with 3 O at 1.58 to 1.78 Å and 1 Si at 2.61 Å. A 4-fold site of Si is empty, 1.47 Å from the Si and 2.56 Å from the Si. Those two atoms are 3.64 Å apart. A host's atom between the sites, with an empty site beside it, has sometimes just swung aside, with its bonds whole.", "atoms_as_element_x_y_z_spin": ["Si -1.47 0.39 -0.62 0.01", "Si 2.01 -0.15 0.29 0.63", "O -1.82 -1.15 -0.66 0.00", "O -1.73 1.04 0.79 0.00", "O 1.07 -0.86 1.34 0.05", "O 0.05 0.58 -1.14 0.10", "O 3.36 0.71 1.05 0.07", "O 3.34 -1.20 -0.29 0.05", "O -2.37 1.37 -1.82 0.00"]}, "spin_on_all_atoms_by_element": {"HSE06": {"O": 0.35, "Si": 0.65}, "DD-PBE0": {"O": 0.34, "Si": 0.66}, "r²SCAN": {"O": 0.35, "Si": 0.65}, "PBEsol": {"O": 0.37, "Si": 0.62}}, "isotopes": {"²⁹Si": {"I": "1/2", "γ/2π_MHz/T": -8.465, "natural_abundance_percent": 4.6832, "tests_on_radicals": {"with s-like spin": {"all_electron_a_in_HSE06_MHz": -416, "VASP's_error_percent": {"HSE06": 1, "r²SCAN": -5, "PBEsol": 2}}, "with pure p spin": {"all_electron_a_in_HSE06_MHz": -145, "VASP's_error_percent": {"HSE06": 3, "r²SCAN": -15, "PBEsol": 8}}, "VASP's_error_in_b_in_HSE06_percent": -1}}, "¹⁷O": {"I": "5/2", "γ/2π_MHz/T": -5.774, "Q_barn": -0.0256, "natural_abundance_percent": 0.038, "tests_on_radicals": {"with s-like spin": {"all_electron_a_in_HSE06_MHz": -275, "VASP's_error_percent": {"HSE06": 3, "r²SCAN": 15, "PBEsol": 6}}, "with pure p spin": {"all_electron_a_in_HSE06_MHz": -58.8, "VASP's_error_percent": {"HSE06": 5, "r²SCAN": 69, "PBEsol": 19}}, "VASP's_error_in_b_in_HSE06_percent": 2}}}, "about_the_shells": "No symmetry was imposed on the runs. The approximate point group has those of the crystal's operations that keep the nearby atoms within 0.07 Å (0.2 Å in a flexible network, if its bonds match), and the main spins and their couplings within 15%, in HSE06 or on a mesh if one was run. Spins and tensors are averaged over it, since the supercell and its k-point often have less symmetry than the defect. Where they split like nuclei by more than that, the group found is too low. A shell is the nuclei of one element that lie about as far from the defect's middle and whose principal values match within about 5% of the largest, by symmetry or by chance. Its values are their mean, and its place, neighbours and axis are those of one of them. Only the defect's own atoms, those with the most spin and the most strongly coupled are given, and none that lies nearly as close to the defect's image in the next cell. The values are for one frozen structure, whose spin can be gathered on fewer atoms than ESR finds. A real centre that hops or tunnels between like distortions shows their average, and one on another of the host's sites may differ.", "approximate_point_group": "C1", "shells": [{"nucleus": "²⁹Si", "count": 1, "role": "the defect's own and the one with the most spin in HSE06", "place_Å": "2.01 -0.15 0.29", "neighbours": "3 O at 1.58 to 1.78 Å and 1 Si at 2.61 Å", "spin_on_each_atom": {"HSE06": 0.626, "DD-PBE0": 0.639, "r²SCAN": 0.628, "PBEsol": 0.592}, "spin_in_its_sphere_in_HSE06": {"s": 0.201, "p": 0.161, "d": 0.011}, "isotropic_a_MHz": {"HSE06": -1899, "DD-PBE0": -1943, "r²SCAN": -1894, "PBEsol": -1812}, "axial_b_MHz": {"HSE06": -55.0, "DD-PBE0": -57.6, "r²SCAN": -54.5, "PBEsol": -49.0}, "principal_values_in_HSE06_MHz": [-2009, -1847, -1841], "axis_of_b_in_HSE06": "0.33 -0.58 0.74"}, {"nucleus": "²⁹Si", "count": 1, "role": "the defect's own", "place_Å": "-1.47 0.39 -0.62", "from_the_nearest_atom_with_the_most_spin_Å": 3.64, "neighbours": "4 O at 1.58 to 1.79 Å", "spin_on_each_atom": {"HSE06": 0.006, "DD-PBE0": 0.005, "r²SCAN": 0.006, "PBEsol": 0.007}, "spin_in_its_sphere_in_HSE06": {"s": 0.001, "p": 0.002, "d": 0.002}, "isotropic_a_MHz": {"HSE06": -8.74, "DD-PBE0": -7.45, "r²SCAN": -9.54, "PBEsol": -11.0}, "axial_b_MHz": {"HSE06": -1.16, "DD-PBE0": -1.08, "r²SCAN": -1.23, "PBEsol": -1.27}, "principal_values_in_HSE06_MHz": [-11.1, -7.93, -7.25], "axis_of_b_in_HSE06": "-0.62 -0.34 0.71"}, {"nucleus": "¹⁷O", "count": 1, "place_Å": "0.05 0.58 -1.14", "from_the_nearest_atom_with_the_most_spin_Å": 2.53, "neighbours": "2 Si at 1.62 to 1.65 Å", "spin_on_each_atom": {"HSE06": 0.099, "DD-PBE0": 0.097, "r²SCAN": 0.099, "PBEsol": 0.105}, "spin_in_its_sphere_in_HSE06": {"s": 0.012, "p": 0.061}, "isotropic_a_MHz": {"HSE06": -103, "DD-PBE0": -106, "r²SCAN": -110, "PBEsol": -97.5}, "core's_part_of_a_in_HSE06_MHz": 8.81, "axial_b_MHz": {"HSE06": -13.0, "DD-PBE0": -12.7, "r²SCAN": -13.3, "PBEsol": -13.2}, "principal_values_in_HSE06_MHz": [-129, -89.9, -89.5], "axis_of_b_in_HSE06": "0.76 -0.29 0.59", "quadrupole_coupling_eQVzz/h_MHz": {"HSE06": -4.41, "DD-PBE0": -4.52, "r²SCAN": -4.21, "PBEsol": -4.1}, "η_in_HSE06": 0.7}, {"nucleus": "¹⁷O", "count": 1, "place_Å": "3.36 0.71 1.05", "from_the_nearest_atom_with_the_most_spin_Å": 1.77, "neighbours": "3 Si at 1.71 to 1.77 Å", "spin_on_each_atom": {"HSE06": 0.067, "DD-PBE0": 0.067, "r²SCAN": 0.066, "PBEsol": 0.068}, "spin_in_its_sphere_in_HSE06": {"s": 0.008, "p": 0.045}, "isotropic_a_MHz": {"HSE06": -77.0, "DD-PBE0": -78.1, "r²SCAN": -80.6, "PBEsol": -76.3}, "core's_part_of_a_in_HSE06_MHz": 6.92, "axial_b_MHz": {"HSE06": -10.3, "DD-PBE0": -10.4, "r²SCAN": -10.3, "PBEsol": -9.84}, "principal_values_in_HSE06_MHz": [-97.6, -67.0, -66.4], "axis_of_b_in_HSE06": "0.78 -0.03 0.62", "quadrupole_coupling_eQVzz/h_MHz": {"HSE06": 5.91, "DD-PBE0": 6.0, "r²SCAN": 5.7, "PBEsol": 5.63}, "η_in_HSE06": 0.08}, {"nucleus": "¹⁷O", "count": 1, "place_Å": "1.07 -0.86 1.34", "from_the_nearest_atom_with_the_most_spin_Å": 1.58, "neighbours": "2 Si at 1.58 to 1.67 Å", "spin_on_each_atom": {"HSE06": 0.047, "DD-PBE0": 0.046, "r²SCAN": 0.045, "PBEsol": 0.049}, "spin_in_its_sphere_in_HSE06": {"s": 0.008, "p": 0.034}, "isotropic_a_MHz": {"HSE06": -75.9, "DD-PBE0": -76.3, "r²SCAN": -77.0, "PBEsol": -76.6}, "core's_part_of_a_in_HSE06_MHz": 4.54, "axial_b_MHz": {"HSE06": -9.1, "DD-PBE0": -8.96, "r²SCAN": -9.03, "PBEsol": -9.04}, "principal_values_in_HSE06_MHz": [-94.1, -68.2, -65.5], "axis_of_b_in_HSE06": "-0.17 -0.51 0.84", "quadrupole_coupling_eQVzz/h_MHz": {"HSE06": -5.18, "DD-PBE0": -5.28, "r²SCAN": -4.95, "PBEsol": -4.88}, "η_in_HSE06": 0.34}, {"nucleus": "¹⁷O", "count": 1, "place_Å": "3.34 -1.20 -0.29", "from_the_nearest_atom_with_the_most_spin_Å": 1.78, "neighbours": "3 Si at 1.72 to 1.78 Å", "spin_on_each_atom": {"HSE06": 0.054, "DD-PBE0": 0.054, "r²SCAN": 0.052, "PBEsol": 0.055}, "spin_in_its_sphere_in_HSE06": {"s": 0.007, "p": 0.036}, "isotropic_a_MHz": {"HSE06": -59.2, "DD-PBE0": -59.6, "r²SCAN": -61.9, "PBEsol": -59.8}, "core's_part_of_a_in_HSE06_MHz": 5.54, "axial_b_MHz": {"HSE06": -8.35, "DD-PBE0": -8.46, "r²SCAN": -8.22, "PBEsol": -7.89}, "principal_values_in_HSE06_MHz": [-75.9, -51.1, -50.6], "axis_of_b_in_HSE06": "0.76 -0.63 0.18", "quadrupole_coupling_eQVzz/h_MHz": {"HSE06": 6.01, "DD-PBE0": 6.1, "r²SCAN": 5.81, "PBEsol": 5.71}, "η_in_HSE06": 0.1}, {"nucleus": "¹⁷O", "count": 1, "place_Å": "2.27 1.44 -2.26", "from_the_nearest_atom_with_the_most_spin_Å": 3.02, "neighbours": "2 Si at 1.60 to 1.64 Å", "spin_on_each_atom": {"HSE06": 0.037, "DD-PBE0": 0.036, "r²SCAN": 0.037, "PBEsol": 0.04}, "spin_in_its_sphere_in_HSE06": {"s": 0.003, "p": 0.018}, "isotropic_a_MHz": {"HSE06": -27.7, "DD-PBE0": -28.3, "r²SCAN": -30.7, "PBEsol": -27.3}, "core's_part_of_a_in_HSE06_MHz": 2.62, "axial_b_MHz": {"HSE06": -4.05, "DD-PBE0": -3.96, "r²SCAN": -4.36, "PBEsol": -4.32}, "principal_values_in_HSE06_MHz": [-35.8, -23.8, -23.6], "axis_of_b_in_HSE06": "0.08 -0.52 0.85", "quadrupole_coupling_eQVzz/h_MHz": {"HSE06": -5.04, "DD-PBE0": -5.14, "r²SCAN": -4.8, "PBEsol": -4.75}, "η_in_HSE06": 0.47}, {"nucleus": "¹⁷O", "count": 1, "place_Å": "1.01 2.89 -0.43", "from_the_nearest_atom_with_the_most_spin_Å": 3.28, "neighbours": "2 Si at 1.60 to 1.62 Å", "spin_on_each_atom": {"HSE06": 0.018, "DD-PBE0": 0.017, "r²SCAN": 0.018, "PBEsol": 0.02}, "spin_in_its_sphere_in_HSE06": {"s": 0.001, "p": 0.008}, "isotropic_a_MHz": {"HSE06": -6.64, "DD-PBE0": -6.73, "r²SCAN": -7.53, "PBEsol": -6.79}, "core's_part_of_a_in_HSE06_MHz": 1.34, "axial_b_MHz": {"HSE06": -2.08, "DD-PBE0": -2.04, "r²SCAN": -2.32, "PBEsol": -2.21}, "principal_values_in_HSE06_MHz": [-10.8, -4.59, -4.52], "axis_of_b_in_HSE06": "-0.38 0.89 -0.26", "quadrupole_coupling_eQVzz/h_MHz": {"HSE06": -5.22, "DD-PBE0": -5.31, "r²SCAN": -4.97, "PBEsol": -4.92}, "η_in_HSE06": 0.11}], "agreement_between_methods": {"about": "Each is against HSE06. The overlap is 1 − Σ|s − s′|/Σ(|s| + |s′|) over all atoms, and is 1 where their spins are the same. The counts and the mean are over the shells above that have a principal value of 5 MHz or more in HSE06, and the mean is of the changes' sizes, in the principal value whose axis lies nearest to that of HSE06's largest.", "DD-PBE0": {"overlap_of_the_atoms'_spins": 0.99, "shells_with_the_same_sign_of_a": "8 of 8", "same_strongest_shell": true, "mean_change_in_the_largest_principal_value_percent": 3}, "r²SCAN": {"overlap_of_the_atoms'_spins": 0.99, "shells_with_the_same_sign_of_a": "8 of 8", "same_strongest_shell": true, "mean_change_in_the_largest_principal_value_percent": 6}, "PBEsol": {"overlap_of_the_atoms'_spins": 0.97, "shells_with_the_same_sign_of_a": "8 of 8", "same_strongest_shell": true, "mean_change_in_the_largest_principal_value_percent": 5}}, "host_crystal": {"space_group": "P3_221", "primitive_cell_Å": ["4.9192 0.0000 0.0000", "-2.4596 4.2602 0.0000", "0.0000 0.0000 5.4160"], "supercell_matrix": [[-2, 1, 0], [-2, -3, 0], [2, 1, 2]], "nearest_image_Å": 13}, "run_times": ["a rough start in PBEsol or PBEsol+U, an HSE06 relaxation, and the couplings in HSE06 and then in the three other methods, in VASP (145 atoms): 4,962 s on 16 vCPUs (AMD EPYC)."]}